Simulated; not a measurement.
{"formula": "LaAgP4O12", "space_group": "P2_1/c", "property": "refractive index and optical absorption", "method": {"name": "r²SCAN by independent particles, moved to HSE06's gap, without excitons, local fields, phonons or spin–orbit coupling", "program": "dft", "known_error": "In our tests on 54 crystals with direct gaps over 1.2 eV, it missed the refractive index measured below the gap by 3% on average, while Abbe numbers were about a quarter too high, and absorption near the edge was often only half the measured."}, "notes": ["r²SCAN misplaces the f levels of La, so the transitions from or to them are unreliable.", "The remaining notes are on the crystal's structure and ground state.", "r²SCAN puts Cu's and Ag's filled d levels too high, so such a compound's gap is typically 0.8 to 1.5 eV too narrow, and can close."], "caution": "Some of these results are doubtful; see the notes after them.", "structure": {"cell": {"a": 7.307, "b": 13.232, "c": 12.416, "beta": 125.55}, "sites": [["Ag", "4e", 0.0675, 0.2241, 0.068], ["La", "4e", 0.4619, 0.2155, 0.9758], ["P", "4e", 0.0074, 0.5977, 0.2554], ["P", "4e", 0.119, 0.6139, 0.7367], ["P", "4e", 0.338, 0.6273, 0.1937], ["P", "4e", 0.4278, 0.0875, 0.696], ["O", "4e", 0.0808, 0.5146, 0.7931], ["O", "4e", 0.0869, 0.1411, 0.8962], ["O", "4e", 0.0964, 0.6202, 0.1671], ["O", "4e", 0.1919, 0.6017, 0.4], ["O", "4e", 0.1934, 0.1639, 0.2937], ["O", "4e", 0.2133, 0.6906, 0.8438], ["O", "4e", 0.3037, 0.579, 0.714], ["O", "4e", 0.3183, 0.7102, 0.1058], ["O", "4e", 0.3454, 0.1582, 0.5828], ["O", "4e", 0.3521, 0.5235, 0.1329], ["O", "4e", 0.3592, 0.1063, 0.7861], ["O", "4e", 0.4811, 0.1324, 0.1618]], "relaxed_in": "r²SCAN", "starting_structure": "a measured one from the Crystallography Open Database"}, "values": {"refractive_index_at_long_wavelengths": 1.64, "electronic_permittivity": 2.69, "refractive_index_at_589_nm": 1.65, "refractive_index_at_589_nm_by_polarisation": {"along b": 1.64, "along a": 1.65, "perpendicular to the ab plane": 1.67}, "birefringence_at_long_wavelengths": 0.035, "birefringence_at_589_nm": 0.037, "abbe_number": 72, "onset_of_direct_absorption_at_1_per_μm_eV": 6.28, "onset_above_band_gap_eV": 0.51, "onset_of_direct_absorption_at_10_per_μm_eV": 7.72, "direct_absorption_at_589_nm_per_μm": 0, "efficiency_of_an_ideal_solar_cell_0.5_μm_thick_by_direct_absorption_percent": 0.0}, "ground_state": {"method": "r²SCAN", "program": "dft", "energy_above_hull_meV_per_atom": 0, "magnetic_order": "none"}, "notes_on_the_results": {"notes": ["Every transition is moved up by 1.40 eV, which makes the least direct gap 5.78 eV, as in HSE06. That is also its band gap.", "The transition across r²SCAN's least direct gap, at Γ, is weak: its Kane energy 2|p|²/m is 0.01 eV, as a mean over polarisations. That is summed over the 3 transitions within about 0.03 eV of the lowest. The first transition at that point whose mean Kane energy is 1 eV or more lies 2.02 eV higher.", "Direct absorption that is under 1 per μm, but can still matter in a thick piece, begins at the least direct gap of 5.78 eV.", "The polarisations' onsets lie close together: their spread, from where one reaches 1 per μm to where all do, is 0.03 eV.", "Up to 13 eV, the mean ε₂, smoothed, has a peak of 3.4 at 11.9 eV.", "Spin–orbit coupling, which is left out, narrows the band gap by 0.07 eV, and may move the onsets by as much.", "The onsets share the error of HSE06's gap. In our tests on crystals other than halides to which it gave 4 to 6 eV, HSE06 missed 14 measured band gaps by 0.4 eV on average, nearly always too narrow, and 28 edges of absorption by as much, either way."]}, "run_times": {"this_property": ["HSE06 single point with band energies (72 atoms, 6 k-points, bands at 8 k-points): 1.8 min on 32 vCPUs (AMD EPYC).", "r²SCAN single point with independent-particle optics, 2 runs (72 atoms, 24 k-points): 69 s (1 k-point for the optics, 169 empty bands) and 47 min (258 empty bands) on 16 vCPUs (AMD EPYC).", "Together these used 14 vCPU-hours."]}}